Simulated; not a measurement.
{"subject": "A step of wet etching: the Si–Si bond of Si(OH)₃–SiH₃, attacked in water by H₂O₂, as an oxidant, with 1 further water molecule", "context": "The cluster is a free molecule that stands for one site of silicon, with no lattice to hold it. The etchant is met in peroxide baths. Clusters and etchants are crossed systematically, so this needn't be a workable etch, and one step's rate isn't a film's etch rate.", "cluster_smiles": "O[Si:1](O)(O)[SiH3:2]", "etchant_smiles": "[OH:3][OH:4]", "numbered_atoms": "1 is the centre, 2 leaves it, and 3 or an atom like it attacks, and parts from 4. Protons on N, O, S and halogens are free to move, so the names are of the starting forms.", "total_charge": 0, "method": {"search": "A learned potential (OrbMol-v2), with a correction for the solvent that we fitted to DFT, searched at random for the complexes, intermediates and saddles, with protons passing directly or by way of the other molecules. It kept only paths on which the named etchant breaks the named bond, though a water may bind the centre too, and which leave the cluster's other bonds whole. So an attack by another of the molecules, on another bond or on a capping group may be faster. Most of that search ran on a quicker network that we taught to copy the potential, which then refined the lowest. All structures are closed shells, so no path by way of radicals, or of the solid's own electrons and holes, was searched.", "structures_and_vibrations": "B3LYP-D4 in PySCF, in a C-PCM continuum of water with SMD's radii (but at least 2 Å for metals), then converged the lowest candidates, followed each saddle downhill to both its ends by relaxations in short steps, and gave the vibrations, by differences of its forces. Its basis is def2-SVP on H to F, and def2-TZVP on heavier atoms without the main groups' f functions, with diffuse functions on N, chalcogens and halogens. Every structure, vibration and energy here is from DFT or beyond. ", "energies": "Final energies are single points by PySCF, in the def2-TZVPD basis with density fitting, in SMD's continuum of water at 25 °C, with SMD18's radii for Br and I and at least 2 Å for each metal. Elements past Kr have def2's scalar-relativistic core potentials, and there is no other relativity, no spin–orbit coupling and no counterpoise correction. The second continuum is C-PCM, with 1.2 times the van der Waals radii (1.32 Å for H, and at least 2.4 Å for metals) and no surface tensions. The values in a vacuum are on the same structures. There most ions with two or more negative charges don't bind their last electrons, which only the basis holds in. CCSD(T) is a composite estimate of its basis limit in a vacuum, with ωB97M-V's solvation energy added: Hartree–Fock in quadruple zeta, MP2's correlation extrapolated from triple and quadruple zeta (both by PySCF), and Psi4's DLPNO-CCSD(T) less its local MP2 in triple zeta, with its normal cut-offs, but for a tight one on pairs and looser ones on triples. The bases are jun-cc-pV(n+d)Z for H, B to F and Al to Cl, cc-pwCVnZ for the d block, and aug-cc-pwCVnZ less its highest diffuse shell for the heavier p block, with core potentials from Cu on. The d block's outer cores and the heavier p block's d shells are correlated, and other cores are frozen. On 14 small reactions of ours, the local approximation was 0.014 eV (0.6% of their mean size) from canonical CCSD(T) on average, and at most 0.04 eV (3%), and bound every complex a little too weakly.", "charges_and_bond_orders": "Charges, Wiberg's bond orders (both in intrinsic atomic orbitals) and frontier levels are ωB97M-V's in SMD. Atoms are numbered by their lines in that point's own structure, and angles are in degrees.", "free_energies": "A free energy adds to each method's energy the zero-point and thermal terms of a rigid rotor and harmonic oscillator, with Grimme's free-rotor entropy for soft modes, at 1 mol/L. Each state is the lowest arrangement that was found for it, with no symmetry number or entropy of conformers, so values are for one bond. Changes of conformer and of hydrogen bonds, the moves of protons away from an intermediate's centre or within the reactants' and products' complexes, and a metal's uptake of water are all taken to be fast.", "barriers_and_rates": "The barrier is the largest rise in free energy along the path, from the separate reactants, their complex, or any intermediate that is reached before that rise's top. B3LYP-D4, with estimated thermal terms, judges which minima off the path are so reached. But where such a minimum seemed deep enough to raise the barrier, and its way in lay within about 30 kJ/mol of that top, ωB97M-V at 25 °C settles it for all methods. Every method's barrier is along the path that is lowest by ωB97M-V, which needn't be its own lowest. Rates are Eyring's, with no tunnelling or recrossing. The continuum is that of pure water at 25 °C at every temperature, which is a rough stand-in for a hot or concentrated bath, and its own entropy is counted in the energy. Bringing molecules together costs a gas's entropy here, so a barrier from the separate reactants probably grows too fast with temperature, by roughly 15 kJ/mol in 100 K, and these rates give no reliable activation energy."}, "known_errors": "These calculations missed their check against measurements, in every method. On 31 measured rates of molecules in water, ωB97M-V's barriers are 13 kJ/mol (17%) off on average, which is over a hundredfold in rate. It orders 49 of 53 clearly different pairs of molecules' rates rightly, but its differences are about as far off as the measured ones are large. Against 19 etch rates of Si, Ge and their compounds, each taken as one site's barrier, it's 27 kJ/mol (30%) off, and orders only 16 of 21 clear pairs rightly, so it doesn't predict selectivities. Its 22 activation energies are 30 kJ/mol (51%) too low on average. No molecule tested an oxidation, fluoride's attack on Si, or any bond of Si or Ge but Si–O, and nothing tested HfO₂, ZrO₂, a low-k film or any III–V compound but AlN. For Si–Si and Si–H bonds, ωB97M-V's barriers are 4 kJ/mol (5%) off on average against five etch rates of silicon, in baths with no oxidant. In our oxidations by peroxides, ωB97M-V is on average 14 kJ/mol (about 12% of the barrier) above CCSD(T) at 100 highest saddles whose O–O is over 1.7 Å, by up to 49, but on average level with it at 292 shorter ones. So a barrier with a long O–O is probably too high, and its choice between two mechanisms with unlike O–O lengths is unreliable. The products' complex is the lowest oxidised form that was found, which may lie further steps beyond the last saddle. In our own tests, three new searches in place of the one, with an earlier and less thorough way of following them up, moved 102 barriers by 4 kJ/mol (6%) on average, 13 of them by over 10, and by at most 26. Converging and vibrating the structures again in a triple-zeta basis on every atom moved 21 smaller cases' barriers by 1.2 kJ/mol (1.4%) on average, and by at most 4. The forces leave out the grid's response. Adding it, on a finer grid, moved 34 structures' free energies by 0.3 kJ/mol on average (0.4% of a typical barrier), and by at most 3.", "separate_reactants": {"about": "The zero of every level is the cluster alone at 1 mol/L, and the etchant together with its waters at 1 mol/L, each in the continuum.", "cluster": {"centre": "Si2", "centre's_charge": 1.56, "centre's_neighbours": [{"atoms": "Si2–Si5", "group": "SiH₃, which leaves", "length_ang": 2.341, "bond_order": 0.9, "charge": 0.3}, {"atoms": "Si2–O1", "group": "OH", "length_ang": 1.649, "bond_order": 0.74, "charge": -0.91, "hydrogen_bonds_accepted": 0, "angle_from_the_leaving_atom": 114}, {"atoms": "Si2–O3", "group": "OH", "length_ang": 1.648, "bond_order": 0.76, "charge": -0.91, "hydrogen_bonds_accepted": 0, "angle_from_the_leaving_atom": 105}, {"atoms": "Si2–O4", "group": "OH", "length_ang": 1.649, "bond_order": 0.74, "charge": -0.91, "hydrogen_bonds_accepted": 0, "angle_from_the_leaving_atom": 114}], "highest_filled_eV": -10.131, "lowest_empty_eV": 0.69}, "etchant_with_its_waters": {"molecules": "H₂O₂ + H₂O", "highest_filled_eV": -10.835}}, "mechanism": "oxidation in several steps", "lowest_path_found": [{"point": "the reactants' complex", "molecules": "Si₂H₆O₃ + H₂O₂ + H₂O", "free_energy_at_25_C_kJ_per_mol": {"ωB97M-V": 23.4, "PBE0-D3(BJ)": 21.2, "r²SCAN-D4": 19.8, "LC-ωPBE-D3(BJ)": 27.2, "CCSD(T)": 24.4, "ωB97M-V in C-PCM": 22.0}, "energy_without_thermal_terms_by_ωB97M-V_kJ_per_mol": -36.7, "centre": "Si2", "centre's_charge": 1.51, "centre's_neighbours": [{"atoms": "Si2–Si5", "group": "SiH₃, which leaves", "length_ang": 2.337, "bond_order": 0.93, "charge": 0.34}, {"atoms": "Si2–O1", "group": "OH", "length_ang": 1.644, "bond_order": 0.77, "charge": -0.92, "hydrogen_bonds_accepted": 0, "angle_from_the_leaving_atom": 110}, {"atoms": "Si2–O3", "group": "OH", "length_ang": 1.671, "bond_order": 0.69, "charge": -0.89, "hydrogen_bonds_accepted": 1, "angle_from_the_leaving_atom": 114}, {"atoms": "Si2–O4", "group": "OH", "length_ang": 1.642, "bond_order": 0.78, "charge": -0.93, "hydrogen_bonds_accepted": 0, "angle_from_the_leaving_atom": 108}]}, {"point": "saddle 1", "what": "Between the two ends of its descents, Si2–O6 forms, H15 moves from O6 to O8 and H17 moves from O8 to O3.", "unstable_mode_per_cm": "274i", "that_mode_mostly_changes": ["O3–H17", "O6–H15", "O8–H17"], "free_energy_at_25_C_kJ_per_mol": {"ωB97M-V": 107.7, "PBE0-D3(BJ)": 106.1, "r²SCAN-D4": 91.6, "LC-ωPBE-D3(BJ)": 113.6, "CCSD(T)": 115.7, "ωB97M-V in C-PCM": 111.7}, "energy_without_thermal_terms_by_ωB97M-V_kJ_per_mol": 47.7, "centre": "Si2", "centre's_charge": 1.52, "centre's_neighbours": [{"atoms": "Si2–Si5", "group": "SiH₃, which leaves", "length_ang": 2.366, "bond_order": 0.85, "charge": 0.28}, {"atoms": "Si2–O1", "group": "OH", "length_ang": 1.723, "bond_order": 0.62, "charge": -0.95, "hydrogen_bonds_accepted": 0, "angle_from_the_leaving_atom": 92}, {"atoms": "Si2–O3", "group": "OH", "length_ang": 1.745, "bond_order": 0.57, "charge": -0.81, "hydrogen_bonds_accepted": 1, "angle_from_the_leaving_atom": 117}, {"atoms": "Si2–O4", "group": "OH", "length_ang": 1.674, "bond_order": 0.73, "charge": -0.92, "hydrogen_bonds_accepted": 0, "angle_from_the_leaving_atom": 129}, {"atoms": "Si2–O6", "group": "O(O)", "length_ang": 1.888, "bond_order": 0.45, "charge": -0.55, "hydrogen_bonds_accepted": 1, "angle_from_the_leaving_atom": 81}], "other_changing_bonds": [{"atoms": "O3–H17", "length_ang": 1.327, "bond_order": 0.31}, {"atoms": "O6–H15", "length_ang": 1.691, "bond_order": 0.12}, {"atoms": "O8–H17", "length_ang": 1.119, "bond_order": 0.51}]}, {"point": "intermediate 1", "what": "an adduct", "molecules": "Si₂H₈O₅ + H₂O", "free_energy_at_25_C_kJ_per_mol": {"ωB97M-V": 54.2, "PBE0-D3(BJ)": 58.4, "r²SCAN-D4": 49.3, "LC-ωPBE-D3(BJ)": 60.6, "CCSD(T)": 58.5, "ωB97M-V in C-PCM": 56.7}, "energy_without_thermal_terms_by_ωB97M-V_kJ_per_mol": 1.5, "centre": "Si2", "centre's_charge": 1.51, "centre's_neighbours": [{"atoms": "Si2–Si5", "group": "SiH₃, which leaves", "length_ang": 2.351, "bond_order": 0.87, "charge": 0.3}, {"atoms": "Si2–O1", "group": "OH", "length_ang": 1.668, "bond_order": 0.72, "charge": -0.92, "hydrogen_bonds_accepted": 0, "angle_from_the_leaving_atom": 121}, {"atoms": "Si2–O3", "group": "OH₂", "length_ang": 2.042, "bond_order": 0.3, "charge": -0.72, "hydrogen_bonds_accepted": 0, "angle_from_the_leaving_atom": 84}, {"atoms": "Si2–O4", "group": "OH", "length_ang": 1.669, "bond_order": 0.71, "charge": -0.92, "hydrogen_bonds_accepted": 0, "angle_from_the_leaving_atom": 121}, {"atoms": "Si2–O6", "group": "O(O)", "length_ang": 1.754, "bond_order": 0.59, "charge": -0.57, "hydrogen_bonds_accepted": 0, "angle_from_the_leaving_atom": 90}]}, {"point": "saddle 2", "what": "Between the two ends of its descents, Si5–O6 forms, Si2–Si5 breaks, O6–O7 breaks and H15 moves from O3 to O7.", "unstable_mode_per_cm": "449i", "that_mode_mostly_changes": ["O6–O7", "Si5–O6"], "free_energy_at_25_C_kJ_per_mol": {"ωB97M-V": 96.3, "PBE0-D3(BJ)": 82.5, "r²SCAN-D4": 49.1, "LC-ωPBE-D3(BJ)": 117.3, "CCSD(T)": 88.6, "ωB97M-V in C-PCM": 95.1}, "energy_without_thermal_terms_by_ωB97M-V_kJ_per_mol": 43.0, "centre": "Si2", "centre's_charge": 1.62, "centre's_neighbours": [{"atoms": "Si2–Si5", "group": "SiH₃, which leaves", "length_ang": 2.457, "bond_order": 0.65, "charge": 0.3}, {"atoms": "Si2–O1", "group": "OH", "length_ang": 1.667, "bond_order": 0.7, "charge": -0.92, "hydrogen_bonds_accepted": 0, "angle_from_the_leaving_atom": 101}, {"atoms": "Si2–O3", "group": "OH₂", "length_ang": 1.835, "bond_order": 0.44, "charge": -0.71, "hydrogen_bonds_accepted": 0, "angle_from_the_leaving_atom": 162}, {"atoms": "Si2–O4", "group": "OH", "length_ang": 1.662, "bond_order": 0.71, "charge": -0.92, "hydrogen_bonds_accepted": 0, "angle_from_the_leaving_atom": 94}, {"atoms": "Si2–O6", "group": "O(O)", "length_ang": 1.692, "bond_order": 0.69, "charge": -0.58, "hydrogen_bonds_accepted": 0, "angle_from_the_leaving_atom": 72}], "other_changing_bonds": [{"atoms": "Si5–O6", "length_ang": 2.523, "bond_order": 0.17}, {"atoms": "O6–O7", "length_ang": 1.646, "bond_order": 0.77}]}, {"point": "the products' complex", "molecules": "Si₂H₆O₄ + 2 H₂O", "free_energy_at_25_C_kJ_per_mol": {"ωB97M-V": -532.9, "PBE0-D3(BJ)": -510.9, "r²SCAN-D4": -526.2, "LC-ωPBE-D3(BJ)": -519.9, "CCSD(T)": -541.3, "ωB97M-V in C-PCM": -533.9}, "energy_without_thermal_terms_by_ωB97M-V_kJ_per_mol": -594.7, "centre": "Si2", "centre's_charge": 1.95, "centre's_neighbours": [{"atoms": "Si2–Si5", "group": "SiH₃(O), which leaves", "length_ang": 3.157, "bond_order": 0, "charge": 1.04}, {"atoms": "Si2–O1", "group": "OH", "length_ang": 1.63, "bond_order": 0.76, "charge": -0.94, "hydrogen_bonds_accepted": 0}, {"atoms": "Si2–O3", "group": "OH", "length_ang": 1.632, "bond_order": 0.76, "charge": -0.91, "hydrogen_bonds_accepted": 0}, {"atoms": "Si2–O4", "group": "OH", "length_ang": 1.635, "bond_order": 0.75, "charge": -0.94, "hydrogen_bonds_accepted": 0}, {"atoms": "Si2–O7", "group": "O(Si)", "length_ang": 1.632, "bond_order": 0.7, "charge": -1.02, "hydrogen_bonds_accepted": 0}]}], "barrier": {"at_25_C_kJ_per_mol": {"ωB97M-V": 107.7, "PBE0-D3(BJ)": 106.1, "r²SCAN-D4": 91.6, "LC-ωPBE-D3(BJ)": 117.3, "CCSD(T)": 115.7, "ωB97M-V in C-PCM": 111.7}, "range_over_the_methods_kJ_per_mol": 25.7, "that_range_as_percent_of_ωB97M-V's_barrier": 24, "by_ωB97M-V_it_runs": "from the separate reactants to saddle 1", "its_parts_by_ωB97M-V_kJ_per_mol": {"energy_in_a_vacuum": 46.3, "the_continuum": 1.4, "zero_point_energy": 5.7, "thermal_enthalpy": -5.8, "minus_T_times_entropy": 60.1}, "the_same_rise_by_the_structures'_B3LYP-D4_kJ_per_mol": 109.0}, "rates": [{"celsius": 25, "barrier_by_ωB97M-V_kJ_per_mol": 107.7, "log10_of_the_rate_per_second_with_1_mol_per_L_of_etchant": {"ωB97M-V": -6.1, "PBE0-D3(BJ)": -5.8, "r²SCAN-D4": -3.2, "LC-ωPBE-D3(BJ)": -7.8, "CCSD(T)": -7.5, "ωB97M-V in C-PCM": -6.8}, "log10_of_the_dilute_rate_constant_from_the_separate_reactants_by_ωB97M-V_L_per_mol_s": -6.1}, {"celsius": 80, "barrier_by_ωB97M-V_kJ_per_mol": 118.9, "log10_of_the_rate_per_second_with_1_mol_per_L_of_etchant": {"ωB97M-V": -4.7, "PBE0-D3(BJ)": -4.5, "r²SCAN-D4": -2.3, "LC-ωPBE-D3(BJ)": -5.9, "CCSD(T)": -5.9, "ωB97M-V in C-PCM": -5.3}}], "another_path": {"mechanism": "oxidation in one step", "points": ["the reactants' complex", {"point": "saddle 3", "what": "Between the two ends of its descents, Si2–O6 forms, Si5–O6 forms, Si2–Si5 breaks, O6–O7 breaks, H15 moves from O6 to O8 and H18 moves from O8 to O7.", "unstable_mode_per_cm": "514i", "that_mode_mostly_changes": ["O6–O7", "Si5–O6"], "free_energy_at_25_C_kJ_per_mol": {"ωB97M-V": 138.2, "PBE0-D3(BJ)": 116.8, "r²SCAN-D4": 68.4, "LC-ωPBE-D3(BJ)": 166.5, "CCSD(T)": 117.9, "ωB97M-V in C-PCM": 138.6}, "energy_without_thermal_terms_by_ωB97M-V_kJ_per_mol": 87.6, "centre": "Si2", "centre's_charge": 1.67, "centre's_neighbours": [{"atoms": "Si2–Si5", "group": "SiH₃, which leaves", "length_ang": 2.505, "bond_order": 0.57, "charge": 0.34}, {"atoms": "Si2–O1", "group": "OH", "length_ang": 1.657, "bond_order": 0.73, "charge": -0.91, "hydrogen_bonds_accepted": 0, "angle_from_the_leaving_atom": 121}, {"atoms": "Si2–O3", "group": "OH", "length_ang": 1.689, "bond_order": 0.64, "charge": -0.92, "hydrogen_bonds_accepted": 0, "angle_from_the_leaving_atom": 88}, {"atoms": "Si2–O4", "group": "OH", "length_ang": 1.656, "bond_order": 0.72, "charge": -0.92, "hydrogen_bonds_accepted": 0, "angle_from_the_leaving_atom": 119}, {"atoms": "Si2–O6", "group": "OH(O)", "length_ang": 1.822, "bond_order": 0.46, "charge": -0.47, "hydrogen_bonds_accepted": 0, "angle_from_the_leaving_atom": 71}], "other_changing_bonds": [{"atoms": "Si5–O6", "length_ang": 2.568, "bond_order": 0.2}, {"atoms": "O6–O7", "length_ang": 1.73, "bond_order": 0.66}, {"atoms": "O6–H15", "length_ang": 1.042, "bond_order": 0.61}, {"atoms": "O8–H15", "length_ang": 1.502, "bond_order": 0.2}]}, "the products' complex"], "barrier_at_25_C_kJ_per_mol": {"ωB97M-V": 138.2, "PBE0-D3(BJ)": 116.8, "r²SCAN-D4": 68.4, "LC-ωPBE-D3(BJ)": 166.5, "CCSD(T)": 117.9, "ωB97M-V in C-PCM": 138.6}}, "net_reaction": {"about": "That bond's reaction with the neutral reagent, between separate molecules in the continuum with no explicit water, each at 1 mol/L but for water, which is pure. The path's own products may differ from these, as by taking up water. Against eight measured equilibria, ωB97M-V's net reactions are 28 kJ/mol (109%) too favourable for the four in which HF replaces a borate's OH, and 6 (47%) off on average for the rest.", "smiles": "OO + O[Si](O)(O)[SiH3] >> O + O[Si](O)(O)O[SiH3]", "free_energy_at_25_C_kJ_per_mol": {"ωB97M-V": -546.9, "PBE0-D3(BJ)": -521.1, "r²SCAN-D4": -536.5, "LC-ωPBE-D3(BJ)": -535.5, "CCSD(T)": -557.8, "ωB97M-V in C-PCM": -549.1}, "energy_without_thermal_terms_by_ωB97M-V_kJ_per_mol": -563.2}, "other_saddles_or_held_points": {"about": "These are the structures' own B3LYP-D4 energies, with no thermal terms, above the reactants' complex. None is on the paths above.", "list": [{"between": ["the reactants' complex", "an adduct"], "is_a_saddle": true, "energy_kJ_per_mol": 104.0, "changing_bonds_ang": ["Si–O 2.35"]}]}, "starts_in_the_search": 9461, "series": ["Si–SiH₃, with OH or SiH₃ on the centre, in which what changes is the number of SiH₃ groups on the centre", "Si–SiH₃, with H or OH on the centre, in which what changes is the number of OH groups on the centre", "Si–SiH₃, with OH or F on the centre, in which what changes is the number of F groups on the centre", "M(OH)₃–M′H₃, in which what changes is the elements M and M′", "Si(OH)₃ bound to a larger piece of Si or SiGe, in which what changes is the group that leaves", "Si(OH)₃ bound to a substituted Si, in which what changes is the group that leaves", "Si(OH)₃ bound to a dopant, in which what changes is the group that leaves", "Si(OH)₃–SiH₃ with each etchant"], "structures_ang": {"the separate cluster": ["O -1.732 -1.015 0.006", "Si -0.203 -0.495 -0.323", "O 0.936 -1.598 0.124", "O -0.298 -0.325 -1.960", "Si 0.374 1.481 0.791", "H -1.951 -1.254 0.920", "H 0.886 -2.505 -0.220", "H 0.492 -0.037 -2.441", "H 0.319 1.281 2.263", "H -0.574 2.564 0.421", "H 1.750 1.904 0.418"], "the reactants' complex": ["O -1.188 1.097 0.635", "Si 0.235 0.316 0.897", "O 1.217 0.899 -0.323", "O 0.111 -1.315 0.760", "Si 1.016 0.814 3.043", "O -0.199 1.098 -2.701", "O -1.440 0.644 -2.125", "O -0.893 -1.999 -1.731", "H -1.489 1.087 -0.303", "H 2.082 0.482 -0.460", "H -0.229 -1.671 -0.097", "H 2.331 0.158 3.266", "H 1.181 2.283 3.192", "H 0.058 0.330 4.070", "H 0.406 1.115 -1.917", "H -1.332 -0.344 -2.110", "H -1.637 -2.623 -1.757", "H -0.232 -2.369 -2.339"], "saddle 1": ["O -0.136 -1.701 -1.834", "Si 0.350 -0.578 -0.621", "O -0.476 -1.390 0.685", "O 1.969 -0.992 -0.712", "Si -0.786 1.200 -1.693", "O 0.741 0.804 0.605", "O 1.847 0.517 1.532", "O -1.122 0.280 2.296", "H 0.364 -2.532 -1.852", "H -1.019 -2.151 0.425", "H 2.497 -0.573 -0.009", "H -1.420 2.176 -0.765", "H -1.859 0.721 -2.610", "H 0.178 1.973 -2.530", "H -0.473 0.860 1.782", "H 2.335 1.359 1.511", "H -0.974 -0.613 1.639", "H -2.016 0.641 2.152"], "intermediate 1": ["O 0.238 -2.086 0.875", "Si -0.228 -0.516 0.556", "O 1.195 -0.676 -0.901", "O 0.765 0.652 1.214", "Si -1.658 0.000 -1.238", "O -1.583 -0.400 1.663", "O -1.215 -0.713 3.048", "O 2.247 1.594 -1.744", "H 1.811 1.902 -2.555", "H 1.603 0.186 -1.217", "H 0.395 1.097 1.991", "H -1.035 1.033 -2.109", "H -2.990 0.508 -0.815", "H -1.879 -1.213 -2.073", "H -0.273 -2.524 1.572", "H -1.403 0.130 3.497", "H 2.083 2.297 -1.095", "H 1.929 -1.269 -0.669"], "saddle 2": ["O 0.518 -0.574 1.273", "Si 0.387 0.368 -0.096", "O -1.442 0.239 -0.012", "O 0.404 2.008 0.173", "Si 2.701 0.307 -0.922", "O 0.358 -0.263 -1.665", "O -1.094 -0.665 -2.328", "O -2.669 -0.805 1.999", "H -0.426 2.420 0.462", "H -2.039 -1.101 2.676", "H -1.910 -0.173 0.795", "H 2.950 1.219 -2.072", "H 3.589 0.782 0.188", "H 3.205 -1.043 -1.296", "H -1.741 -0.203 -0.858", "H 1.408 -0.723 1.623", "H -3.240 -0.163 2.452", "H -0.960 -1.628 -2.391"], "the products' complex": ["O -0.889 1.440 1.350", "Si 0.479 0.568 1.508", "O 1.220 1.203 2.817", "O 0.203 -1.022 1.775", "Si 1.546 0.777 -1.456", "O -0.987 -2.074 -0.470", "O 1.418 0.724 0.182", "O -2.294 0.388 -0.709", "H -1.479 1.154 0.604", "H 2.074 0.841 3.095", "H -0.192 -1.523 1.023", "H 1.237 -0.556 -2.030", "H 2.937 1.156 -1.795", "H 0.602 1.779 -2.009", "H -1.544 -2.865 -0.393", "H -0.356 -2.275 -1.181", "H -1.897 -0.512 -0.750", "H -2.080 0.797 -1.562"], "saddle 3": ["O 1.600 -1.874 -0.033", "Si 1.097 -0.325 -0.336", "O 2.603 0.440 -0.312", "O 0.656 0.050 -1.888", "Si 0.411 1.187 1.539", "O -0.618 -0.708 0.144", "O -1.449 -2.018 -0.621", "O -2.269 1.077 -0.601", "H 0.895 -2.537 0.032", "H 3.216 0.176 0.390", "H 1.365 0.402 -2.446", "H -0.932 1.181 2.165", "H 1.412 0.807 2.573", "H 0.697 2.556 1.036", "H -1.308 0.009 -0.164", "H -1.774 -2.417 0.206", "H -2.483 0.985 -1.544", "H -3.121 1.010 -0.139"]}, "run_times": ["search by a learned potential (OrbMol-v2) plus a model of solvation, 3 runs (11 to 18 atoms): 36 to 1,049 s each on 16 vCPUs (AMD EPYC, Intel Xeon).", "convergence of saddles, with the descents to their ends, by B3LYP-D4 in C-PCM water, in PySCF, 6 runs (18 atoms): 334 to 718 s each on 8 vCPUs (AMD EPYC).", "relaxation of the lowest candidates by B3LYP-D4 in C-PCM water, in PySCF, 3 runs (18 atoms): 196 to 328 s each on 8 vCPUs (AMD EPYC, Intel Xeon).", "vibrations by B3LYP-D4 in C-PCM water, in PySCF, 6 runs (18 atoms): 196 to 334 s each on 16 vCPUs (AMD EPYC).", "def2-TZVPD single points in PySCF, in four functionals in SMD water, and in ωB97M-V also in C-PCM and a vacuum, 13 runs (3 to 18 atoms): 18 to 421 s each on 4 vCPUs (AMD EPYC, Intel Xeon).", "relaxation of the lowest candidates by B3LYP-D4 in C-PCM water, in PySCF, 5 runs (3 to 12 atoms): 17 to 195 s each on 4 vCPUs (AMD EPYC).", "vibrations by B3LYP-D4 in C-PCM water, in PySCF, 5 runs (3 to 12 atoms): 7 to 177 s each on 4 vCPUs (AMD EPYC).", "search by a learned potential (OrbMol-v2) plus a model of solvation, 3 runs (3 to 7 atoms): 10 to 306 s each on 4 vCPUs (AMD EPYC)."]}